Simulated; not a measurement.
{"formula": "Sc3RuSi3", "space_group": "Pnma", "property": "vacancy", "of": {"defect": "Sc vacancy", "site": ["Sc", "4c", 0.1049, 0.25, 0.4212], "charge": 0}, "method": {"name": "r²SCAN supercell, relaxed in a fixed cell", "program": "dft", "known_error": "In 25 pure metals the vacancy's energy was 0.3 eV from the measured one on average and up to 1.1 eV off; no alloy or metallic compound was checked, and of magnetic compounds only two oxides, whose O vacancies were 0.3 and 0.9 eV too high."}, "notes": ["It is in a supercell of 84 atoms that repeats every 10.3 Å.", "In the compound the chemical potential of Sc is at most its element's, and wherever it is lower, the vacancy costs less by as much.", "An element's sites are numbered in the order in which the structure lists them."], "structure": {"cell": {"a": 11.701, "b": 3.988, "c": 10.267}, "sites": [["Sc", "4c", 0.0195, 0.25, 0.1226], ["Sc", "4c", 0.1049, 0.25, 0.4212], ["Sc", "4c", 0.2982, 0.25, 0.1605], ["Ru", "4c", 0.1778, 0.25, 0.89], ["Si", "4c", 0.0449, 0.25, 0.6949], ["Si", "4c", 0.3225, 0.25, 0.514], ["Si", "4c", 0.3424, 0.25, 0.7516]], "relaxed_in": "r²SCAN", "starting_structure": "a calculated one from the Materials Project"}, "values": {"formation_energy_with_its_atom_put_in_its_element_eV": 3.49, "the_same_with_no_atom_moved_eV": 3.82, "element_as": "hcp Sc (space group P6_3/mmc, ferromagnetic in r²SCAN, unlike the real metal; the moments lower that metal by about 40 meV per Sc atom)", "change_of_net_moment_muB": 0.0}, "ground_state": {"method": "r²SCAN", "program": "dft", "energy_above_hull_meV_per_atom": 0, "magnetic_order": "none"}, "notes_on_the_results": {"notes": ["Of the sites that DFT relaxed, the cheapest is Sc2.", "Relaxing moves the nearest atoms: 6 Si by between 0.21 Å inwards and 0.09 Å outwards; 1 Sc by 0.11 Å inwards; 2 Ru by 0.08 Å outwards.", "A learned potential (PET-OMat) gave DFT its first guesses, and found no other low minimum by pushing the atoms around this vacancy. Also relaxed: Sc3, 0.25 eV higher (its largest move is Sc's 0.08 Å); Sc1, 0.48 eV higher (its largest move is Si's 0.24 Å). That comparison is only on the relaxation's coarser k-points."]}, "run_times": {"this_property": ["The learned potential PET-OMat, relaxations of a supercell with a vacancy (83 atoms, 3 defect positions): 42 s on 16 vCPUs (Intel Xeon).", "r²SCAN relaxation in a fixed cell, 4 runs (3×3×3 k-mesh): from 95 s (83 atoms, 4 steps) to 2.2 min (83 atoms, 6 steps) on 16 vCPUs (Intel Xeon), summing to 7.6 min.", "r²SCAN single point, 7 runs (83 atoms): from 2.5 min to 4.1 min (both of those: 3×3×3 k-mesh, spin-polarised) on 16 vCPUs (Intel Xeon), summing to 24 min.", "r²SCAN single point, 4 runs: from 31 s (28 atoms, 81 k-points) to 7.5 min (83 atoms, 3×3×3 k-mesh) on 4 vCPUs, summing to 17 min.", "r²SCAN single point (83 atoms, 3×3×3 k-mesh): 1.8 min on 16 vCPUs (AMD EPYC).", "Together these used 10 vCPU-hours.", "Its runs, timed or not, include those on the perfect crystal, but not any shared ones behind its element's energy."]}}